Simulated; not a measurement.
{"formula": "SrAlF5", "space_group": "P2_1/c", "property": "point defect", "of": {"defect": "F vacancy", "site": ["F", "4e", 0.2226, 0.611, 0.8489]}, "method": {"name": "HSE06 supercell at one k-point, with the atoms held where r²SCAN left them after a search in PBEsol, and corrected for its size", "program": "VASP 6.6.1, with our DFT code for the band gap and the permittivities, and pydefect 0.10.1 for the correction", "known_error": "Seven anion vacancies' levels were 0.5 eV from measured ones on average."}, "notes": ["The remaining notes are on the crystal's structure and ground state.", "The gap of a halide in r²SCAN is typically 25 to 35% too narrow, by our tests."], "caution": "Some of these results are doubtful; see the notes after them.", "structure": {"cell": {"a": 8.93, "b": 7.446, "c": 13.425, "beta": 127.51}, "sites": [["Sr", "4e", 0.1752, 0.2183, 0.3595], ["Sr", "4e", 0.2642, 0.7202, 0.5395], ["Al", "4e", 0.2961, 0.206, 0.6641], ["Al", "4e", 0.3052, 0.6962, 0.3133], ["F", "4e", 0.0747, 0.2142, 0.6367], ["F", "4e", 0.1179, 0.7303, 0.1507], ["F", "4e", 0.1517, 0.5616, 0.3314], ["F", "4e", 0.2226, 0.611, 0.8489], ["F", "4e", 0.2295, 0.0511, 0.5428], ["F", "4e", 0.2392, 0.1111, 0.0604], ["F", "4e", 0.3704, 0.0122, 0.7757], ["F", "4e", 0.3978, 0.1628, 0.3023], ["F", "4e", 0.458, 0.6901, 0.7865], ["F", "4e", 0.4906, 0.6811, 0.4766]], "relaxed_in": "r²SCAN", "starting_structure": "a measured one from the Crystallography Open Database"}, "values": {"host_band_gap_eV": 9.82, "stable_charges": [1, 0, -1], "transition_levels": [{"charges": "+1/0", "above_valence_band_eV": 7.81, "below_conduction_band_eV": 2.01}, {"charges": "0/-1", "above_valence_band_eV": 8.16, "below_conduction_band_eV": 1.66}]}, "ground_state": {"method": "r²SCAN", "program": "our DFT code", "energy_above_hull_meV_per_atom": 0, "magnetic_order": "none"}, "notes_on_the_results": {"notes": ["Charges from +1 to −1 were calculated, in a supercell of 112 atoms whose images lie 11.6 Å apart. There, at one mean-value k-point, away from Γ, VASP relaxed seven defect structures with PBEsol, and then, with r²SCAN, the best at each charge that the defect held. A relaxation stops, often at its first step in the second functional, once it is predicted to gain under 4 meV more in the first or 8 meV in the second, and that gain is counted. One that runs out of steps may have up to 50 meV left. The size correction (after Kumagai and Oba) uses a static permittivity of 6.6 to 7.2 by axis. Of three sites it is on the one that is lowest at a charge of +1, by 0.30 and 0.52 eV in PBEsol. Its other charges were started only there, and on another site its levels may differ. Of the ten sites that F has, only three were calculated.", "VASP then ran HSE06 on three of the defect's structures and on the perfect cell, with the atoms held. Those are the states that were stable in r²SCAN or might become so, and the hybrid hasn't tested any other charge. The valence-band top is the perfect cell's highest level, moved by r²SCAN's step from its k-point to the true top, and the gap of 9.8 eV is HSE06's by our DFT code.", "As the Fermi level rises through the gap, the defect's charge goes from +1 to 0, then −1. (+1/0) lies 7.81 eV above the valence-band top and 2.01 eV below the conduction-band bottom. (0/−1) lies 8.16 eV above the valence-band top and 1.66 eV below the conduction-band bottom.", "Counting from the valence-band top, the study from r²SCAN's energies, in the same gap, has (+1/0) at 7.67 eV; (0/−1) at 8.25 eV.", "At a charge of +1, its nearest Al (at first 1.81 Å away) moves about 0.15 Å outwards. At a charge of 0, with one unpaired electron and 38% of the atoms' spin on one Al, its nearest Al (at first 1.81 Å away) moves about 0.05 Å inwards. At a charge of −1, its nearest Al (at first 1.81 Å away) moves about 0.35 Å inwards.", "HSE06 often makes so wide a gap too narrow, by a few tenths of an eV or, in the widest, by over 2 eV, so levels may lie further from one edge or both than is given, and one just inside the true gap may be missed."]}, "run_times": {"this_property": ["Our DFT code, r²SCAN single point (56 atoms, 18 k-points): 13 s on 16 vCPUs (Intel Xeon).", "Our DFT code, HSE06 single point with band energies (56 atoms, 8 k-points, bands at 2 k-points): 1.7 min on 32 vCPUs (AMD EPYC).", "Our DFT code, r²SCAN single point with band energies (56 atoms, 36 k-points, bands at 4 k-points): 33 s on 16 vCPUs (Intel Xeon).", "Our DFT code, r²SCAN DFPT Γ-point phonons, permittivity and Born charges with their ground state (56 atoms, 18 k-points, further k-points of its own for the field's response): 5.7 min on 16 vCPUs (Intel Xeon).", "pydefect, finite-size charge corrections, 8 runs: 2 to 3 s each on 4 vCPUs (AMD EPYC), summing to 18 s.", "Its runs, timed or not, include those on the perfect crystal, and the semilocal search for the defect's structures."]}}